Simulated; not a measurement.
{"formula": "Fr3Mn2I8", "space_group": "R-3m", "property": "band gap", "method": {"name": "HSE06, without phonons or spin–orbit coupling", "program": "dft", "known_error": "In our tests HSE06 and r²SCAN disagreed on which magnets are half-metals, as on Co₂MnSi and Co₂FeSi, and we have no test of one spin's gap against measurement."}, "notes": ["HSE06 exaggerates a metal's splitting of the spins, and can make a half-metal of one that really has no such gap, or no moments.", "The calculation keeps the crystal's symmetry, so it could miss a gap that needs orbitals or charges to order, or atoms to pair.", "The remaining notes are on the crystal's structure and ground state.", "Nearly all the compounds of Fr from which the hull is built are copies of like elements' compounds, so a missing competing phase is likelier than usual.", "r²SCAN+U+rVV10 can choose the wrong magnetic order, or give one to a crystal that really has none."], "caution": "The crystal's structure or ground state is in some doubt; see the notes after the results.", "values": {"band_gap_eV": 0.0, "gap_of_one_spin_eV": 4.53, "sizes_of_the_largest_moments_within_atomic_spheres_μB": {"Mn": 4.4}}, "structure": {"cell": {"a": 8.065, "c": 32.616}, "sites": [["Fr", "3a", 0, 0, 0], ["Fr", "6c", 0, 0, 0.2067], ["Mn", "6c", 0, 0, 0.4035], ["I", "6c", 0, 0, 0.3222], ["I", "18h", 0.1597, 0.8403, 0.1045]], "relaxed_in": "r²SCAN+U+rVV10 (U = 1.7 eV on Mn)", "starting_structure": "a guess, made by putting other elements into another crystal's structure, with its cell estimated from like compounds, by learned potentials and a fit to DFT's volumes"}, "ground_state": {"method": "r²SCAN+U+rVV10", "program": "dft", "energy_above_hull_meV_per_atom": 78, "band_gap_eV": 0.0, "band_gap_with_spin_orbit_eV": 0.0, "magnetic_order": "ferromagnetic", "kind_of_order_is_decided_in_this_method": false}, "notes_on_the_results": {"notes": ["It is a half-metal in HSE06: the minority spin has a gap of 4.53 eV, with the Fermi level about 0.7 eV above the gap's lower edge.", "In r²SCAN+U+rVV10 it is a half-metal too.", "The remaining notes are on the crystal's structure and ground state.", "The magnetic order is undecided, since the lowest states are too close to rank with confidence.", "The Mn ions lie on a symmetry axis and, by a rough count from the net moment, may have their d level partly filled. Uniform strains that split it led to no clearly lower state, but no run started from a Jahn–Teller distortion that alternates from ion to ion. So r²SCAN+U+rVV10 could have missed a gap that needs such a distortion, or an order of the orbitals or charges.", "The crystal comes out as a metal with its U, which suits insulators: a U favours moments, and an order of charges or orbitals that would open a gap can be missed.", "Spin–orbit coupling takes the ground state's density of states at the Fermi level from 0.54 to 0.41 per eV per atom."]}, "run_times": {"this_property": ["HSE06 single point with band energies, 2 runs (13 atoms, 2×2×2 k-mesh, bands at 4 k-points, spin-polarised): 41 to 59 s each on 32 vCPUs (Intel Xeon).", "PBEsol+U single point, 2 runs (13 atoms, 4 k-points, spin-polarised): 21 to 23 s each on 4 vCPUs (Intel Xeon).", "PBEsol+U search for the lowest filling of the orbitals (13 atoms, 4 k-points, spin-polarised, light settings): 32 s on 4 vCPUs (Intel Xeon).", "Together these used 58 vCPU-minutes."]}}